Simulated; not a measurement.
{"formula": "MnPd3O6", "space_group": "Cmmm", "property": "dielectric response", "method": {"name": "PBEsol+U (U = 3.9 eV on Mn) perturbation theory, at 0 K, in its magnetic order", "program": "dft", "known_error": "In our tests of PBEsol on magnetic insulators, nearly all with a U, the electronic permittivity was typically 17% above the measured one (17 crystals, whose mean errors ran from 5 to 40%), and the static one typically 15% off, mostly too high, and at worst by about 43% (19, many measured at room temperature)."}, "notes": ["The indices and the reflectance, at normal incidence, hold well below the gap and above the vibrations, and the polarisability is by Clausius and Mossotti's relation. A single permittivity is a mean over directions, and the single index and the reflectance follow from the mean electronic permittivity. The principal indices are listed lowest first, and the birefringence is their spread.", "Tensors have x along a and y in the plane of a and b, and a Born tensor is that of the atom at its site's listed position, with a row for each direction of the field. An element's sites are numbered in the structure's order.", "The listed frequencies are harmonic, at Γ and transverse, with each degenerate set given once. Stability away from Γ wasn't calculated.", "The remaining notes are on the crystal's structure and ground state.", "In our tests on oxides, the gap in r²SCAN with a U missed measured ones by 0.5 eV on average, and was about as often too wide as too narrow.", "r²SCAN+U can choose the wrong magnetic order, or give one to a crystal that really has none."], "caution": "Some of these results are doubtful; see the notes after them.", "values": {"static_permittivity": 22.9, "electronic_permittivity": 17.7, "ionic_permittivity": 5.19, "refractive_index": 4.21, "principal_refractive_indices": [4.006, 4.166, 4.443], "birefringence": 0.437, "reflectance_below_the_gap": 0.379, "electronic_polarisability_Å3_per_formula_unit": 22.4, "static_permittivity_tensor": [[20.8, 0, 0], [0, 23.0, 0], [0, 0, 24.9]], "electronic_permittivity_tensor": [[16.0, 0, 0], [0, 17.4, 0], [0, 0, 19.7]], "born_charges_e": [{"site": "Mn", "mean": 2.74, "tensor": [[2.23, 0, 0], [0, 4.15, 0], [0, 0, 1.85]]}, {"site": "Pd1", "mean": 0.04, "tensor": [[1.16, 0, 0], [0, -0.05, 0], [0, 0, -0.98]]}, {"site": "Pd2", "mean": 2.39, "tensor": [[1.47, 1.22, 0], [1.12, 0.92, 0], [0, 0, 4.77]]}, {"site": "O1", "mean": -1.59, "tensor": [[-2.87, 0, 0], [0, -1.51, 0], [0, 0, -0.4]]}, {"site": "O2", "mean": -1.09, "tensor": [[-0.15, 0.44, 0], [0.35, -0.73, 0], [0, 0, -2.4]]}], "infrared_active_frequencies_cm-1": [119, 142, 147, 177, 194, 253, 258, 291, 348, 422, 506, 524, 584, 592, 667, 701], "permittivity_that_each_adds": [1.07, 0.78, 1.38, 0.11, 0.0, 0.04, 0.17, 0.07, 0.09, 0.07, 0.01, 0.13, 0.48, 0.74, 0.05, 0.0], "other_optical_frequencies_cm-1": [148, 278, 292, 352, 440, 470, 480, 560, 580, 631, 679], "highest_polar_longitudinal_frequency_cm-1": 702}, "structure": {"cell": {"a": 7.15, "b": 9.997, "c": 3.125}, "sites": [["Mn", "2a", 0, 0, 0], ["Pd", "2b", 0.5, 0, 0], ["Pd", "4f", 0.25, 0.25, 0.5], ["O", "4j", 0, 0.1528, 0.5], ["O", "8p", 0.2088, 0.3732, 0]], "relaxed_in": "r²SCAN+U (U = 1.7 eV on Mn)", "starting_structure": "a calculated one, made by putting other elements into a structure from the Materials Project or the Crystallography Open Database and relaxing it with the learned potential PET-OMat"}, "ground_state": {"method": "r²SCAN+U", "program": "dft", "energy_above_hull_meV_per_atom": 13, "magnetic_order": "antiferromagnetic"}, "notes_on_the_results": {"notes": ["In r²SCAN+U the gap is under 0.3 eV, so the crystal was relaxed again in PBEsol+U, with a U of 3.9 eV on Mn. These results are for that crystal, and the structure that is given is the one from which it began. The new cell is 0.9% smaller, and its gap on the k-mesh is 0.32 eV.", "The k-mesh may be coarse for the vibrations. It wasn't refined further, since a small error in their forces would change the static permittivity by under 4%.", "The least direct gap is only 0.34 eV in PBEsol+U, whose gaps are usually too narrow, so the electronic permittivity and the figures that grow with it may be too large. In our tests r²SCAN's ε∞ was 7% above measurement in GaAs, but 29% in Cu₂O, whose band edge has d states.", "Of the 5.19 that the ions add to the mean permittivity, 1.38 comes from the vibration at 147 cm⁻¹ (kinetic energy 48% Pd and 46% Mn), 1.07 from that at 119 cm⁻¹ (81% Mn and 17% Pd) and 0.78 from that at 142 cm⁻¹ (56% Mn and 39% Pd). The polar vibrations' mean frequency, weighted by what each adds and taken over inverse squares, is 165 cm⁻¹.", "The lowest optical vibration's kinetic energy is 81% Mn and 17% Pd, and the highest one's 87% O and 13% Pd.", "With so narrow a gap the electronic permittivity can be far off.", "The structure's symmetry forbids piezoelectricity.", "A separate calculation in HSE06, on the structure that is given, gave a mean electronic permittivity of 10.41. HSE06 was usually the nearer to measurement in our tests on magnets, so this record's electronic permittivity and indices may be too high by more than its known error says. But with so narrow a gap HSE06's can be far off too."]}, "run_times": {"this_property": ["PBEsol+U single point, 4 runs (20 atoms, spin-polarised): from 8 s (3×3×3 k-mesh, light settings) to 13 s (48 k-points) on 4 vCPUs (Intel Xeon), summing to 43 s.", "PBEsol+U single point, 2 runs (20 atoms, spin-polarised): 9 s (6×6×6 k-mesh) and 10 s (192 k-points) on 16 vCPUs.", "PBEsol+U search for the lowest filling of the orbitals, 2 runs (20 atoms, 16 k-points, spin-polarised, light settings): 10 to 11 s each on 4 vCPUs (Intel Xeon).", "PBEsol+U relaxation (20 atoms, 75 k-points, spin-polarised, 5 steps): 10 s on 16 vCPUs (AMD EPYC).", "PBEsol+U single point with band energies, 3 runs (20 atoms, 192 k-points, spin-polarised): from 11 s (bands at 103 k-points) to 26 s (bands at 38 k-points) on 16 vCPUs, summing to 56 s.", "PBEsol+U DFPT Γ-point phonons, permittivity and Born charges with their ground state (20 atoms, 192 k-points, further k-points of its own for the field's response, spin-polarised): 4.0 min on 16 vCPUs (AMD EPYC).", "Together these used 91 vCPU-minutes."]}}